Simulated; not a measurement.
{"formula": "Sr2CuF6", "space_group": "Pba2", "property": "band gap and magnetic moments under pressure", "method": {"name": "r²SCAN, from cells of slightly less and more volume with the shape and atoms relaxed, at 0 K", "program": "dft", "known_error": "In our tests of r²SCAN on nine mostly stiff crystals without moments, the gap's dE/d ln V was on average 1.0 eV from the measured one and its dE/dP 7 meV per GPa, though a soft crystal's error per GPa can be many times that, and those tests say nothing of a magnet's slopes."}, "notes": ["The remaining notes are on the crystal's structure and ground state.", "r²SCAN can choose the wrong magnetic order, or give one to a crystal that really has none."], "caution": "Some of these results are doubtful; see the notes after them.", "values": {"gap_slope_with_pressure_meV_per_GPa": -35.4, "gap_slope_with_log_volume_eV": 2.42, "least_direct_gap_slope_with_log_volume_eV": 2.42, "log_moment_slope_with_log_volume": 0.06, "hydrostatic_bulk_modulus_GPa": 68.4}, "structure": {"cell": {"a": 5.654, "b": 5.812, "c": 16.415}, "sites": [["Sr", "2a", 0, 0, 0], ["Sr", "2a", 0, 0, 0.3224], ["Sr", "2b", 0, 0.5, 0.4985], ["Sr", "2b", 0, 0.5, 0.8239], ["Cu", "2a", 0, 0, 0.6612], ["Cu", "2b", 0, 0.5, 0.1612], ["F", "4c", 0.1506, 0.187, 0.5812], ["F", "4c", 0.1512, 0.8135, 0.7413], ["F", "4c", 0.1651, 0.3324, 0.2416], ["F", "4c", 0.1656, 0.3327, 0.0808], ["F", "4c", 0.2426, 0.7485, 0.4105], ["F", "4c", 0.2489, 0.2444, 0.9119]], "relaxed_in": "r²SCAN", "starting_structure": "a calculated one from the Alexandria database"}, "ground_state": {"method": "r²SCAN", "program": "dft", "energy_above_hull_meV_per_atom": 40, "band_gap_eV": 1.27, "magnetic_order": "ferromagnetic", "kind_of_order_is_decided_in_this_method": false}, "notes_on_the_results": {"notes": ["With 2% less and more volume (steps of 0.02 in ln V), and the shape and atoms relaxed, in the same magnetic order, the pressure changes by +1.44 and −1.30 GPa, which is a bulk modulus of 68.4 GPa. Each 1% of volume changes a by 0.43%, b by 0.34% and c by 0.22%.", "The r²SCAN gap changes by −46 meV when squeezed and by +51 meV when stretched, so dE/d ln V is 2.42 eV and dE/dP is −35.4 meV per GPa.", "The gap stays direct, so the least direct gap has nearly the same slope.", "The integral of the spin density's size, which is 0.12 μB per atom, changes by −0.12% when squeezed and by +0.12% when stretched, so d ln m/d ln V is 0.06. The net moment doesn't change.", "A small strain leads to a lower energy, so the structure may be unstable, and these results are for it with its symmetry kept.", "The remaining notes are on the crystal's structure and ground state.", "The crystal's relaxation began in space group P-4b2 with 36 atoms in the primitive cell, and didn't keep that symmetry.", "Another structure of this formula, a measured one (COD 1534087) in space group Cmce, lies 38 meV per atom below the crystal.", "The magnetic order is undecided, since the lowest states are too close to rank with confidence.", "Without a U, the gap in r²SCAN of a compound with moments on an open d shell can be several times too narrow."]}, "run_times": {"this_property": ["r²SCAN relaxation in a fixed cell, 6 runs (72 atoms, 40 k-points, spin-polarised): from 3.1 min (1 step) to 8.7 min (4 steps) on 16 vCPUs (Intel Xeon), summing to 38 min.", "r²SCAN single point, 3 runs (36 atoms, 80 k-points, spin-polarised): 72 to 89 s each on 16 vCPUs (Intel Xeon), summing to 3.9 min.", "r²SCAN single point with band energies, 3 runs (36 atoms, 80 k-points, spin-polarised): from 1.7 min (bands at 25 k-points) to 2.8 min (bands at 45 k-points) on 16 vCPUs (Intel Xeon), summing to 6.5 min.", "Together these used 13 vCPU-hours."]}}